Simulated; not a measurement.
{"material": "I4/mcm Ni₂B(110) on Pnma Cr₃C₂(001)", "family": "joints between two conductors", "design": {"substrate": "Cr3C2", "film": "Ni2B", "fit": 1}, "method": "One abrupt interface between two stoichiometric slabs in vacuum, at 0 K, with the film strained to the substrate. Indices are on the axes of each space group's standard setting. Each crystal was relaxed beforehand in r²SCAN+rVV10 in VASP. The learned potential PET-MAD ranked its faces and endings, and with D3 chose the arrangement, and but for magnetic metals and some other magnets set the film's thinning and inner displacements and each slab's far face, which DFT holds as they are. r²SCAN+rVV10 in our DFT code (PAW, 480 eV, dipole correction) relaxed up to 6 Å on each side of the interface, and the same atoms of each slab alone, for up to three pairs of endings. The values are those of the pair with the highest work of separation less the cost of its two cuts, which is the potential's less what the bare slabs gain in DFT.", "check_against_measurements": {"summary": "The works were compared with published values for 30 pairs. The 6 pairs of solid elements, whose values rest on estimated surface energies, were 0.27 J/m² off (root mean square), but the 24 of a metal on a carbide, nitride or boride, mostly measured as liquid drops and then raised by 28% (the median by which the solid metals' calculated surface energies exceed their liquids' measured surface tensions), were 1.3 J/m² too high on average, and their differences hardly beat predicting none (1.15 against 1.26 J/m²). The work functions of 41 faces, nearly all of elements, were 0.31 eV off, and 0.11 eV too low on average. Works between other compounds, and the distance, are unchecked. About a fifth of the library was added after this comparison: most of its magnets, ordered alloys and semimetals, every crystal of over 24 atoms, and those with Pr, Nd or a noble gas.", "properties": {"work of separation": {"bar": "missed, with an error in a change of 1.18 J/m², against a bar of 0.45 and 1.44 for predicting no change", "least_change_taken_as_resolved": "1.45 J/m²"}, "contact potential": {"bar": "missed, with an error in a change of 0.41 eV, against a bar of 0.30 and 0.82 for predicting no change", "least_change_taken_as_resolved": "0.45 eV"}}}, "warnings": ["Cr₃C₂ is taken to have no magnetic order, and so has no spin here, whether or not r²SCAN would give it a moment.", "Nothing tests how far the two crystals would react in time, or whether this interface could be grown. Other faces, endings or oxygen contents can give very different values."], "caution": "Some of these results are doubtful; see the notes after them.", "substrate": {"formula": "Cr3C2", "space_group": "Pnma", "lattice_lengths_A": [5.432, 2.79, 11.383], "face": "(001)", "cells_in_the_ending": 1, "outer_planes_before_relaxing": "Cr, CrC at 0.4 Å, CrC at 1.8 Å, Cr at 2.2 Å", "on_the_relaxed_bare_face": "each element's outermost atom lies at a depth of 0.0 Å for Cr and 0.4 Å for C", "bare_work_function_eV": 4.78}, "film": {"formula": "Ni2B", "space_group": "I4/mcm", "lattice_lengths_A": [4.922, 4.922, 4.195], "face": "(110)", "cells_in_the_ending": 1, "outer_planes_before_relaxing": "Ni, B₂ at 0.6 Å, Ni at 1.1 Å, Ni₂ at 2.3 Å", "on_the_relaxed_bare_face": "each element's outermost atom lies at a depth of 0.0 Å for Ni and 0.1 Å for B", "note": "The lattice lengths are the unstrained crystal's, and the bare levels the strained film's.", "bare_work_function_eV": 5.05}, "fit": "6 cells of Ni₂B(110) on 6 of Cr₃C₂(001), with [1-11] along [010], in 90.9 Å² and 264 atoms; the film is strained by +3.6% and +0.2% in the plane and −1.1% along its normal", "values": {"work_of_separation_J_per_m2": 4.44, "shortest_distance_across_A": 1.61, "contact_potential_eV": 0.27}, "standard_errors": {"contact_potential_eV": 0.16, "shortest_distance_across_A": 0.21}, "definitions": {"work_of_separation_J_per_m2": "The energy to part the interface into two relaxed slabs, with the film still strained.", "shortest_distance_across_A": "The shortest distance between an atom of the substrate and one of the film.", "contact_potential_eV": "The film's work function less the substrate's, on the bare faces that join.", "standard_errors": "Rough allowances for tied endings, a field in a slab, charge in r²SCAN's bands or a semimetal's gap on the k-mesh. They aren't statistical, and leave out the method's own error."}, "search": ["the learned potential PET-MAD, with D3's dispersion, relaxed 32 placings of 4 pairs of endings, and has a work of separation of 4.48 J/m² for this one", "Cr₃C₂ ends, before relaxing and in one cell of its face, in Cr, CrC at 0.4 Å, CrC at 1.8 Å, Cr at 2.2 Å", "Ni₂B ends, before relaxing and in one cell of its face, in Ni, B₂ at 0.6 Å, Ni at 1.1 Å, Ni₂ at 2.3 Å"], "other_endings": ["in the same DFT with Ni₂B ending in Ni₂, Ni at 1.2 Å, B₂ at 1.7 Å, Ni at 2.3 Å, which ranks 0.02 J/m² behind: contact potential −0.06 eV and work of separation 4.44 J/m², with a bare work function of 4.72 eV for Ni₂B and Ni–C nearest across (its joined cell's furthest atom, of Ni, moved 0.43 Å)", "in the same DFT with Cr₃C₂ ending in CrC, CrC at 0.9 Å, Cr at 2.3 Å, CrC at 2.7 Å and Ni₂B ending in Ni₂, Ni at 1.2 Å, B₂ at 1.7 Å, Ni at 2.3 Å, which ranks 0.95 J/m² behind: contact potential +0.43 eV and work of separation 3.50 J/m², with a bare work function of 4.29 eV for Cr₃C₂, a bare work function of 4.72 eV for Ni₂B and Ni–C nearest across (its joined cell's furthest atom, of C, moved 0.46 Å)", "another pair of endings ties with the first, in this ranking or in the potential's alone, so its values could have come first"], "bonding": "shortest distance across 1.61 Å (B–C, the film's atom first); contacts within 1.17 times their covalent radii and 0.7 Å of both atoms' shortest: B–C 1.1 per nm² at 1.61 Å, Ni–C 4.4 per nm² at 1.96–2.13 Å, B–Cr 23.1 per nm² at 2.12–2.52 Å, Ni–Cr 26.4 per nm² at 2.19–2.85 Å", "structure": {"cell_A": [[-8.369, 0.0, 0.0], [-2.79, -10.864, 0.0], [0.0, 0.0, 38.4]], "symbols": "C Cr Cr C Cr Cr C C Cr Cr C Cr Cr C Cr Cr C C Cr Cr C Cr Cr C Cr Cr C C Cr Cr C Cr Cr C Cr Cr C C Cr Cr C Cr Cr C Cr Cr C C Cr Cr C Cr Cr C Cr Cr C C Cr Cr C Cr Cr C Cr Cr C C Cr Cr C Cr Cr C Cr Cr C C Cr Cr C Cr Cr C Cr Cr C C Cr Cr C Cr Cr C Cr Cr C C Cr Cr C Cr Cr C Cr Cr C C Cr Cr C Cr Cr C Cr Cr C C Cr Cr Ni Ni Ni B B Ni Ni Ni Ni B B Ni Ni Ni Ni B B Ni Ni Ni Ni B B Ni Ni Ni Ni B B Ni Ni Ni Ni B B Ni Ni Ni Ni B B Ni Ni Ni Ni B B Ni Ni Ni Ni B B Ni Ni Ni Ni B B Ni Ni Ni Ni B B Ni Ni Ni Ni B B Ni Ni Ni Ni B B Ni Ni Ni Ni B B Ni Ni Ni Ni B B Ni Ni Ni Ni B B Ni Ni Ni Ni B B Ni Ni Ni Ni B B Ni Ni Ni Ni B B Ni Ni Ni Ni B B Ni Ni Ni Ni B B Ni Ni Ni Ni B B Ni Ni Ni Ni B B Ni Ni Ni Ni B B Ni", "substrate_atoms": 120, "positions_from_the_learned_potential_A": [[-6.28, -2.28, 7.38], [-7.68, -3.63, 7.54], [-7.67, -1.04, 7.93], [-6.28, -4.97, 8.11], [-6.28, -2.63, 9.47], [-7.67, -4.67, 9.69], [-7.67, -1.24, 9.92], [-6.28, -4.11, 11.05], [-6.28, -0.7, 11.27], [-7.67, -2.77, 11.65], [-7.66, -0.55, 12.78], [-6.28, -4.43, 13.08], [-6.26, -1.72, 13.58], [-7.69, -3.26, 13.85], [-7.61, -0.02, 14.91], [-6.3, -3.41, 15.4], [-6.17, -1.45, 15.58], [-7.72, -3.85, 16.73], [-7.59, -1.82, 16.88], [-6.48, -5.28, 17.13], [-3.49, -2.28, 7.38], [-4.89, -3.63, 7.54], [-4.88, -1.04, 7.93], [-3.49, -4.97, 8.11], [-3.49, -2.63, 9.47], [-4.89, -4.67, 9.69], [-4.88, -1.24, 9.92], [-3.49, -4.11, 11.05], [-3.49, -0.7, 11.27], [-4.88, -2.77, 11.65], [-4.86, -0.54, 12.79], [-3.49, -4.43, 13.09], [-3.48, -1.71, 13.63], [-4.89, -3.26, 13.86], [-4.83, -0.07, 15.0], [-3.52, -3.41, 15.43], [-3.42, -1.41, 15.71], [-4.97, -4.02, 16.71], [-4.82, -1.98, 17.04], [-3.66, -5.38, 17.23], [-6.28, -7.71, 7.38], [-7.68, -9.06, 7.54], [-7.67, -6.47, 7.93], [-6.28, -10.4, 8.11], [-6.28, -8.06, 9.47], [-7.67, -10.1, 9.69], [-7.67, -6.67, 9.92], [-6.28, -9.54, 11.05], [-6.28, -6.13, 11.27], [-7.67, -8.2, 11.65], [-7.68, -5.98, 12.8], [-6.25, -9.85, 13.07], [-6.28, -7.12, 13.65], [-7.65, -8.68, 13.86], [-7.72, -5.51, 15.05], [-6.27, -8.85, 15.45], [-6.3, -6.86, 15.76], [-7.67, -9.42, 16.7], [-7.75, -7.41, 17.1], [-6.33, -10.8, 17.24], [-0.7, -2.28, 7.38], [-2.1, -3.63, 7.54], [-2.1, -1.04, 7.93], [-9.07, -4.97, 8.11], [-0.7, -2.63, 9.47], [-2.1, -4.67, 9.69], [-2.09, -1.24, 9.92], [-9.07, -4.11, 11.05], [-0.7, -0.7, 11.27], [-2.09, -2.77, 11.65], [-2.09, -0.55, 12.79], [-9.1, -4.42, 13.08], [-0.7, -1.7, 13.59], [-2.11, -3.25, 13.87], [-2.07, -0.05, 15.06], [-9.09, -3.38, 15.43], [-0.67, -1.4, 15.59], [-2.17, -4.01, 16.69], [-2.0, -1.96, 17.02], [-9.05, -5.18, 17.26], [-3.49, -7.71, 7.38], [-4.89, -9.06, 7.54], [-4.88, -6.47, 7.93], [-3.49, -10.4, 8.11], [-3.49, -8.06, 9.47], [-4.89, -10.1, 9.69], [-4.88, -6.67, 9.92], [-3.49, -9.54, 11.05], [-3.49, -6.13, 11.27], [-4.88, -8.2, 11.65], [-4.89, -5.99, 12.8], [-3.5, -9.85, 13.06], [-3.49, -7.11, 13.65], [-4.88, -8.68, 13.88], [-4.93, -5.52, 15.08], [-3.48, -8.84, 15.4], [-3.53, -6.87, 15.71], [-4.83, -9.53, 16.68], [-4.89, -7.54, 17.04], [-3.28, -10.81, 17.03], [-9.07, -7.71, 7.38], [-10.47, -9.06, 7.54], [-2.1, -6.47, 7.93], [-9.07, -10.4, 8.11], [-9.07, -8.06, 9.47], [-10.46, -10.1, 9.69], [-2.09, -6.67, 9.92], [-9.07, -9.54, 11.05], [-9.07, -6.13, 11.27], [-10.46, -8.2, 11.65], [-2.1, -5.99, 12.8], [-9.03, -9.84, 13.05], [-9.08, -7.11, 13.64], [-10.45, -8.7, 13.86], [-2.13, -5.49, 15.13], [-9.02, -8.82, 15.38], [-9.09, -6.81, 15.77], [-10.39, -9.35, 16.68], [-2.11, -7.44, 17.04], [-9.02, -10.84, 17.01], [-3.44, -0.28, 31.02], [-1.38, -1.48, 31.02], [-7.76, -2.69, 30.08], [-0.32, -0.88, 29.44], [-1.49, -2.69, 29.45], [-2.41, -0.88, 28.86], [-8.79, -2.08, 27.73], [-6.73, -3.29, 27.73], [-2.42, -0.88, 26.55], [-1.49, -2.69, 26.0], [-0.32, -0.88, 26.01], [-7.76, -2.69, 25.46], [-3.45, -0.28, 24.29], [-1.38, -1.48, 24.29], [-7.73, -2.63, 23.1], [-0.34, -0.85, 22.54], [-1.45, -2.62, 22.56], [-2.46, -0.87, 21.93], [-8.74, -2.01, 20.83], [-6.73, -3.35, 20.89], [-2.62, -1.18, 19.36], [-1.28, -2.77, 19.27], [-0.65, -1.26, 18.72], [-7.66, -3.02, 18.7], [-7.63, -0.28, 31.02], [-5.57, -1.48, 31.02], [-3.57, -2.69, 30.08], [-4.51, -0.88, 29.44], [-5.67, -2.69, 29.45], [-6.6, -0.88, 28.86], [-4.61, -2.08, 27.73], [-2.54, -3.29, 27.73], [-6.6, -0.88, 26.55], [-5.67, -2.69, 26.0], [-4.51, -0.88, 26.01], [-3.58, -2.69, 25.46], [-7.63, -0.28, 24.29], [-5.57, -1.48, 24.29], [-3.63, -2.68, 23.09], [-4.59, -0.98, 22.47], [-5.63, -2.67, 22.48], [-6.64, -0.87, 21.82], [-4.7, -2.06, 20.57], [-2.5, -3.24, 20.94], [-7.28, -0.43, 19.2], [-5.95, -1.92, 18.86], [-4.73, -0.68, 18.92], [-2.75, -3.71, 18.58], [-5.77, -3.9, 31.02], [-3.71, -5.1, 31.02], [-1.71, -6.31, 30.08], [-2.65, -4.5, 29.44], [-3.81, -6.31, 29.45], [-4.74, -4.5, 28.86], [-2.75, -5.71, 27.73], [-9.05, -6.91, 27.73], [-4.74, -4.5, 26.55], [-3.81, -6.31, 26.0], [-2.65, -4.5, 26.01], [-1.72, -6.31, 25.46], [-5.77, -3.9, 24.29], [-3.71, -5.11, 24.29], [-1.68, -6.34, 23.16], [-2.63, -4.43, 22.62], [-3.77, -6.29, 22.65], [-4.71, -4.49, 21.81], [-2.69, -5.64, 21.08], [-9.04, -6.95, 20.87], [-5.21, -3.8, 18.75], [-3.71, -6.85, 18.71], [-3.83, -5.14, 19.56], [-1.93, -6.15, 18.98], [-1.58, -3.9, 31.02], [-7.89, -5.1, 31.02], [-5.9, -6.31, 30.08], [-6.83, -4.5, 29.44], [-8.0, -6.31, 29.45], [-8.92, -4.5, 28.86], [-6.93, -5.71, 27.73], [-4.87, -6.91, 27.73], [-8.92, -4.5, 26.55], [-7.99, -6.31, 26.0], [-6.83, -4.5, 26.01], [-5.9, -6.31, 25.46], [-1.59, -3.9, 24.29], [-7.89, -5.11, 24.29], [-5.86, -6.28, 23.13], [-6.77, -4.45, 22.58], [-8.03, -6.35, 22.62], [-8.9, -4.49, 22.13], [-6.92, -5.78, 21.01], [-4.73, -6.94, 21.02], [-8.9, -4.57, 19.85], [-7.9, -6.25, 18.98], [-6.96, -4.73, 19.34], [-5.55, -6.13, 19.01], [-8.09, -7.52, 31.02], [-6.03, -8.72, 31.02], [-4.04, -9.93, 30.08], [-4.97, -8.12, 29.44], [-6.14, -9.93, 29.45], [-7.06, -8.12, 28.86], [-5.07, -9.33, 27.73], [-3.01, -10.53, 27.73], [-7.06, -8.12, 26.55], [-6.13, -9.93, 26.0], [-4.97, -8.12, 26.01], [-4.04, -9.93, 25.46], [-8.1, -7.52, 24.29], [-6.03, -8.73, 24.29], [-4.1, -9.95, 23.13], [-4.99, -8.15, 22.6], [-6.19, -9.96, 22.59], [-7.1, -8.14, 22.06], [-5.2, -9.32, 20.9], [-3.13, -10.48, 20.91], [-6.89, -7.95, 19.67], [-6.33, -10.18, 19.31], [-4.88, -8.01, 19.33], [-4.54, -9.77, 18.63], [-3.91, -7.52, 31.02], [-10.22, -8.72, 31.02], [-8.22, -9.93, 30.08], [-9.16, -8.12, 29.44], [-10.32, -9.93, 29.45], [-2.88, -8.12, 28.86], [-9.26, -9.33, 27.73], [-7.19, -10.53, 27.73], [-2.88, -8.12, 26.55], [-10.32, -9.93, 26.0], [-9.16, -8.12, 26.01], [-8.23, -9.93, 25.46], [-3.91, -7.52, 24.29], [-10.22, -8.73, 24.29], [-8.28, -9.99, 23.11], [-9.17, -8.16, 22.55], [-10.36, -9.98, 22.54], [-2.86, -8.15, 22.04], [-9.32, -9.32, 20.86], [-7.3, -10.55, 20.92], [-2.78, -8.35, 19.59], [-10.18, -9.43, 18.26], [-9.07, -7.79, 18.95], [-8.12, -9.55, 18.64]], "relaxed_positions_A": [[-6.28, -2.28, 7.38], [-7.68, -3.63, 7.54], [-7.67, -1.04, 7.93], [-6.28, -4.97, 8.11], [-6.28, -2.63, 9.47], [-7.67, -4.67, 9.69], [-7.67, -1.24, 9.92], [-6.28, -4.11, 11.05], [-6.28, -0.7, 11.27], [-7.67, -2.77, 11.65], [-7.67, -0.53, 12.78], [-6.28, -4.41, 13.07], [-6.26, -1.69, 13.59], [-7.68, -3.24, 13.85], [-7.62, -0.04, 14.95], [-6.27, -3.41, 15.38], [-6.21, -1.45, 15.61], [-7.72, -4.0, 16.58], [-7.66, -1.9, 16.85], [-6.45, -5.24, 17.19], [-3.49, -2.28, 7.38], [-4.89, -3.63, 7.54], [-4.88, -1.04, 7.93], [-3.49, -4.97, 8.11], [-3.49, -2.63, 9.47], [-4.89, -4.67, 9.69], [-4.88, -1.24, 9.92], [-3.49, -4.11, 11.05], [-3.49, -0.7, 11.27], [-4.88, -2.77, 11.65], [-4.87, -0.52, 12.79], [-3.49, -4.4, 13.08], [-3.48, -1.67, 13.64], [-4.88, -3.23, 13.87], [-4.84, -0.09, 15.03], [-3.5, -3.41, 15.42], [-3.45, -1.43, 15.76], [-4.94, -4.02, 16.72], [-4.87, -2.0, 17.11], [-3.62, -5.35, 17.23], [-6.28, -7.71, 7.38], [-7.68, -9.06, 7.54], [-7.67, -6.47, 7.93], [-6.28, -10.4, 8.11], [-6.28, -8.06, 9.47], [-7.67, -10.1, 9.69], [-7.67, -6.67, 9.92], [-6.28, -9.54, 11.05], [-6.28, -6.13, 11.27], [-7.67, -8.2, 11.65], [-7.68, -5.97, 12.79], [-6.26, -9.82, 13.08], [-6.28, -7.09, 13.65], [-7.66, -8.65, 13.87], [-7.7, -5.52, 15.07], [-6.27, -8.84, 15.43], [-6.31, -6.85, 15.77], [-7.66, -9.45, 16.68], [-7.75, -7.43, 17.1], [-6.3, -10.76, 17.23], [-0.7, -2.28, 7.38], [-2.1, -3.63, 7.54], [-2.1, -1.04, 7.93], [-9.07, -4.97, 8.11], [-0.7, -2.63, 9.47], [-2.1, -4.67, 9.69], [-2.09, -1.24, 9.92], [-9.07, -4.11, 11.05], [-0.7, -0.7, 11.27], [-2.09, -2.77, 11.65], [-2.1, -0.52, 12.79], [-9.08, -4.41, 13.08], [-0.7, -1.68, 13.59], [-2.11, -3.24, 13.88], [-2.09, -0.07, 15.05], [-9.1, -3.38, 15.4], [-0.71, -1.4, 15.59], [-2.16, -4.01, 16.73], [-2.0, -1.99, 17.04], [-9.08, -5.26, 17.2], [-3.49, -7.71, 7.38], [-4.89, -9.06, 7.54], [-4.88, -6.47, 7.93], [-3.49, -10.4, 8.11], [-3.49, -8.06, 9.47], [-4.89, -10.1, 9.69], [-4.88, -6.67, 9.92], [-3.49, -9.54, 11.05], [-3.49, -6.13, 11.27], [-4.88, -8.2, 11.65], [-4.89, -5.97, 12.8], [-3.49, -9.83, 13.07], [-3.5, -7.09, 13.65], [-4.88, -8.66, 13.89], [-4.93, -5.53, 15.11], [-3.47, -8.82, 15.41], [-3.51, -6.85, 15.72], [-4.83, -9.53, 16.66], [-4.88, -7.53, 17.05], [-3.3, -10.83, 17.0], [-9.07, -7.71, 7.38], [-10.47, -9.06, 7.54], [-2.1, -6.47, 7.93], [-9.07, -10.4, 8.11], [-9.07, -8.06, 9.47], [-10.46, -10.1, 9.69], [-2.09, -6.67, 9.92], [-9.07, -9.54, 11.05], [-9.07, -6.13, 11.27], [-10.46, -8.2, 11.65], [-2.1, -5.96, 12.8], [-9.04, -9.83, 13.06], [-9.07, -7.09, 13.63], [-10.45, -8.67, 13.87], [-2.12, -5.49, 15.11], [-9.03, -8.82, 15.37], [-9.08, -6.83, 15.72], [-10.38, -9.38, 16.69], [-2.09, -7.44, 17.03], [-9.02, -10.84, 17.0], [-3.29, -0.24, 31.07], [-1.23, -1.44, 31.07], [-7.61, -2.65, 30.13], [-0.17, -0.84, 29.49], [-1.34, -2.65, 29.5], [-2.26, -0.84, 28.91], [-8.64, -2.05, 27.78], [-6.58, -3.25, 27.77], [-2.27, -0.84, 26.6], [-1.34, -2.65, 26.05], [-0.17, -0.84, 26.06], [-7.61, -2.65, 25.51], [-3.3, -0.24, 24.33], [-1.23, -1.45, 24.34], [-7.57, -2.61, 23.16], [-0.19, -0.82, 22.6], [-1.3, -2.6, 22.62], [-2.31, -0.83, 21.96], [-8.6, -2.0, 20.89], [-6.54, -3.31, 20.95], [-2.51, -1.17, 19.37], [-1.13, -2.71, 19.29], [-0.52, -1.2, 18.75], [-7.43, -2.87, 18.8], [-7.48, -0.24, 31.07], [-5.42, -1.44, 31.07], [-3.42, -2.65, 30.13], [-4.36, -0.84, 29.49], [-5.52, -2.65, 29.5], [-6.45, -0.84, 28.91], [-4.46, -2.05, 27.78], [-2.39, -3.25, 27.77], [-6.45, -0.84, 26.6], [-5.52, -2.65, 26.05], [-4.36, -0.84, 26.06], [-3.43, -2.65, 25.51], [-7.48, -0.24, 24.33], [-5.42, -1.45, 24.34], [-3.46, -2.63, 23.15], [-4.4, -0.88, 22.58], [-5.49, -2.63, 22.58], [-6.48, -0.84, 21.88], [-4.47, -2.03, 20.77], [-2.35, -3.2, 20.98], [-7.11, -0.42, 19.22], [-5.72, -1.94, 19.19], [-4.6, -0.67, 18.99], [-2.53, -3.8, 18.64], [-5.62, -3.86, 31.07], [-3.56, -5.06, 31.07], [-1.56, -6.27, 30.13], [-2.5, -4.46, 29.49], [-3.66, -6.27, 29.5], [-4.59, -4.46, 28.91], [-2.6, -5.67, 27.78], [-8.9, -6.87, 27.77], [-4.59, -4.46, 26.6], [-3.66, -6.27, 26.05], [-2.5, -4.46, 26.06], [-1.57, -6.27, 25.51], [-5.62, -3.86, 24.33], [-3.56, -5.07, 24.34], [-1.54, -6.29, 23.2], [-2.48, -4.39, 22.67], [-3.63, -6.26, 22.69], [-4.57, -4.45, 21.93], [-2.56, -5.59, 21.12], [-8.89, -6.9, 20.91], [-5.06, -3.8, 18.84], [-3.64, -6.88, 18.71], [-3.7, -5.19, 19.54], [-1.82, -6.18, 19.02], [-1.43, -3.86, 31.07], [-7.74, -5.06, 31.07], [-5.75, -6.27, 30.13], [-6.68, -4.46, 29.49], [-7.85, -6.27, 29.5], [-8.77, -4.46, 28.91], [-6.78, -5.67, 27.78], [-4.72, -6.87, 27.77], [-8.77, -4.46, 26.6], [-7.84, -6.27, 26.05], [-6.68, -4.46, 26.06], [-5.75, -6.27, 25.51], [-1.44, -3.86, 24.33], [-7.74, -5.07, 24.34], [-5.72, -6.27, 23.18], [-6.64, -4.44, 22.64], [-7.87, -6.31, 22.67], [-8.74, -4.45, 22.13], [-6.78, -5.74, 21.04], [-4.57, -6.92, 21.03], [-8.75, -4.53, 19.81], [-7.82, -6.24, 19.0], [-6.82, -4.69, 19.37], [-5.46, -6.12, 19.04], [-7.94, -7.48, 31.07], [-5.88, -8.69, 31.07], [-3.89, -9.89, 30.13], [-4.82, -8.08, 29.49], [-5.99, -9.89, 29.5], [-6.91, -8.08, 28.91], [-4.92, -9.29, 27.78], [-2.86, -10.5, 27.77], [-6.92, -8.08, 26.6], [-5.98, -9.9, 26.05], [-4.82, -8.08, 26.06], [-3.89, -9.89, 25.51], [-7.95, -7.48, 24.33], [-5.88, -8.69, 24.34], [-3.94, -9.91, 23.17], [-4.84, -8.11, 22.65], [-6.04, -9.92, 22.64], [-6.95, -8.1, 22.07], [-5.04, -9.3, 20.94], [-2.97, -10.47, 20.97], [-6.8, -7.94, 19.66], [-6.23, -10.17, 19.34], [-4.8, -8.02, 19.35], [-4.47, -9.78, 18.65], [-3.76, -7.48, 31.07], [-10.07, -8.69, 31.07], [-8.07, -9.89, 30.13], [-9.01, -8.08, 29.49], [-10.17, -9.89, 29.5], [-2.73, -8.08, 28.91], [-9.11, -9.29, 27.78], [-7.04, -10.5, 27.77], [-2.73, -8.08, 26.6], [-10.17, -9.9, 26.05], [-9.01, -8.08, 26.06], [-8.08, -9.89, 25.51], [-3.76, -7.48, 24.33], [-10.07, -8.69, 24.34], [-8.13, -9.94, 23.17], [-9.02, -8.11, 22.6], [-10.19, -9.92, 22.59], [-2.7, -8.1, 22.07], [-9.18, -9.26, 20.88], [-7.17, -10.5, 20.97], [-2.72, -8.37, 19.61], [-10.05, -9.34, 18.26], [-9.02, -7.83, 19.0], [-8.05, -9.56, 18.66]], "largest_force_eV_per_A": 0.075}, "notes_on_the_results": {"warnings": ["The joined cell has rearranged, moving an atom of Ni in Ni₂B by 1.5 Å, and another search could end elsewhere.", "The crystals have begun to react or mix, and the values include that. These atoms have lost at least half of their shortest bonds to their own crystal, and are bonded to the other: 1 B of Ni₂B (from Ni to C).", "Alone, the slab of Ni₂B has rearranged, moving an atom of B by 2.1 Å. Its bare levels are that slab's, and the work is measured against it."]}, "run_times": ["structure search with the learned potential PET-MAD and D3 (264 atoms): 698 s on 16 vCPUs (AMD EPYC).", "r²SCAN+rVV10 relaxation of a slab in our DFT code, 7 runs (120 to 264 atoms): 79 to 2,005 s each on 16 vCPUs (AMD EPYC).", "r²SCAN+rVV10 single point of a slab in our DFT code, 3 runs (264 atoms): 485 to 695 s each on 60 vCPUs (Intel Xeon).", "r²SCAN+rVV10 single point of a slab in our DFT code, 4 runs (120 to 144 atoms): 112 to 272 s each on 16 vCPUs (AMD EPYC)."]}